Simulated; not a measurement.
{"formula": "Sr3MgRh2O9", "space_group": "P-3m1", "property": "magnetic ground state among collinear orders", "method": {"name": "r²SCAN", "program": "dft", "known_error": "On oxides and halides that come out as metals without a U in our tests, it told rightly whether a magnet has a net moment or is an antiferromagnet in 25 of 44, and gave moments to 32 of 38 that have no magnetic order. Its competing phases and elements may have used any of our builds. Put on one zero, their energies agreed within 0.13 meV per atom in nine of ten, but about one magnetic run in fifty ended in another state."}, "notes": ["The moments are spins alone, and a site's is that within a sphere whose radius is about 0.4 of its atom's shortest bond. That holds only a third to three quarters of a 4d or 5d ion's spin.", "A label such as O1 counts that element's sites, in the structure's order.", "Without a U, r²SCAN can turn an insulating oxide or halide with moments into a metal.", "r²SCAN can give a metal moments that are too large, or that the real one lacks, and can choose the wrong order."], "caution": "Some of these results are doubtful; see the notes after them.", "values": {"magnetic_order": "antiferromagnetic", "kind_of_order_is_decided_in_this_method": true, "net_moment_μB_per_formula_unit": 0.0, "site_moments_μB": {"Rh": [0.88, -0.88], "O1": [0.21, -0.21], "O2": [0.12, -0.12]}, "list_of_orders": [{"order": "parallel spins", "energy_meV_per_magnetic_atom": 0}, {"order": "the ground state's order (spins opposed in none of the Rh–Rh pairs at 3.95 Å, all at 5.53 Å and none at 5.55 Å)", "energy_meV_per_magnetic_atom": 2.6}, {"order": "spins opposed in 1/6 of the Rh–Rh pairs at 3.95 Å, 1/3 at 5.53 Å and 1/3 at 5.55 Å", "energy_meV_per_magnetic_atom": 25}, {"order": "spins opposed in 1/3 of the Rh–Rh pairs at 3.95 Å, 1/3 at 5.53 Å and 2/3 at 5.55 Å", "energy_meV_per_magnetic_atom": 62}, {"order": "spins opposed in all of the Rh–Rh pairs at 3.95 Å, none at 5.53 Å and none at 5.55 Å", "energy_meV_per_magnetic_atom": 152}]}, "structure": {"cell": {"a": 5.553, "c": 6.814}, "sites": [["Sr", "1a", 0, 0, 0], ["Sr", "2d", "1/3", "2/3", 0.3388], ["Mg", "1b", 0, 0, 0.5], ["Rh", "2d", "1/3", "2/3", 0.831], ["O", "3e", 0.5, 0, 0], ["O", "6i", 0.1709, 0.8291, 0.6723]], "relaxed_in": "r²SCAN", "starting_structure": "a calculated one from the Alexandria database"}, "ground_state": {"method": "r²SCAN", "program": "dft", "energy_above_hull_meV_per_atom": 0}, "notes_on_the_results": {"notes": ["By their coarse meshes of k-points, the list's energies can be several meV off.", "Spins are parallel out to 3.95 Å, and opposed in all of the Rh–Rh pairs at 5.53 Å and in none at 5.55 Å. The spins form (001) layers 2.3 to 4.5 Å apart, two up and two down. The pairs that O bridges at over 140° are Rh–O–Rh at 3.95 Å (180°), all parallel.", "This is the lowest state found from 14 collinear starts. The list's distances and energies, per Rh, are from rougher runs with fewer k-points, on the structure relaxed from parallel spins. With the full k-points, and relaxed only where that promised a gain, this state lies 5.2 meV per Rh below parallel spins. Relaxing this order promised next to no gain, so its structure is the one to which the parallel start relaxed. The list leaves out further states, from +81 up.", "The Rh ions lie on a symmetry axis and, by a rough count from the net moment, may have their d level partly filled. Uniform strains that split it led to no clearly lower state, but no run started from a Jahn–Teller distortion that alternates from ion to ion. So r²SCAN could have missed a gap that needs such a distortion, or an order of the orbitals or charges.", "The ground state leaves out spin–orbit coupling, which is strong on Rh, and can change or remove the moments, and with them the order and any gap."]}}